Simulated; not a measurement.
{"formula": "NiCuZnGa", "space_group": "P4mm", "property": "plasma frequency and Fermi velocity", "method": {"name": "r²SCAN", "program": "The DFT code and BoltzTraP2 26.3.1", "known_error": "In our tests on 28 metals, its plasma frequencies missed the measured ones by 13% in the median and were mostly too high, most of all in the magnets Fe and FeSn, at 1.7 and 2.6 times the measured."}, "notes": ["BoltzTraP2 interpolated the bands from 369 irreducible k-points. The sums over the Fermi surface are at 300 K, without spin–orbit coupling. The plasma frequency is Drude's, unscreened. All electrons are taken to have one mean free path λ, which isn't calculated. Correlations that make electrons heavier are left out."], "values": {"plasma_frequency_eV": 7.54, "rms_fermi_velocity_1e5_m_per_s": 9.03, "resistivity_times_mean_free_path_1e-16_ohm_m2": 7.93, "lowest_plasma_frequency_eV": 7.52, "highest_plasma_frequency_eV": 7.58, "resistivity_times_mean_free_path_along_best_axis_1e-16_ohm_m2": 7.79, "resistivity_times_mean_free_path_along_worst_axis_1e-16_ohm_m2": 8.23}, "structure": {"cell": {"a": 2.906, "c": 5.802}, "sites": [["Ni", "1a", 0, 0, 0], ["Cu", "1a", 0, 0, 0.4932], ["Zn", "1b", 0.5, 0.5, 0.7506], ["Ga", "1b", 0.5, 0.5, 0.2296]], "relaxed_in": "r²SCAN", "starting_structure": "a calculated one from the Alexandria database"}, "ground_state": {"method": "r²SCAN", "program": "dft", "energy_above_hull_meV_per_atom": 69, "magnetic_order": "none"}, "notes_on_the_results": {"notes": ["The plasma frequency is 7.52 eV in the ab plane and 7.58 along c, with a root mean square of 7.54. On their own k-mesh, these sums have 0.33 states per eV and atom at the Fermi level.", "The resistivity times λ is 7.79 × 10⁻¹⁶ Ω m² in the ab plane and 8.23 along c, with a harmonic mean of 7.93."]}, "run_times": {"this_property": ["r²SCAN single point with band energies, 3 runs (4 atoms, 968 k-points): from 14 s (bands at 147 k-points) to 27 s (bands at 320 k-points) on 4 vCPUs (Intel Xeon), summing to 65 s.", "BoltzTraP2, band interpolation and Boltzmann transport, 2 runs (4 atoms): 8 s (3 bands, 147 irreducible k-points) and 8 s (4 bands, 369 irreducible k-points) on 4 vCPUs (Intel Xeon).", "Together these used 5.4 vCPU-minutes."]}}